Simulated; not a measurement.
{"formula": "ScSb3Te6", "space_group": "R-3m", "property": "a calculation that gave no result", "of": {"calculation": "a search for hops in a learned potential", "settings": {"ion": "Sc", "by": "vacancy"}}, "method": {"name": "a search for hops in a learned potential, for the crystal as relaxed in r²SCAN+rVV10", "program": "UPET 0.3.1, and the DFT code"}, "notes": ["The remaining notes are on the crystal's structure and ground state.", "Without spin–orbit coupling, a narrow gap in r²SCAN+rVV10 of a compound of Sb, Te, Hg or Tl can be too wide as well as too narrow."], "structure": {"cell": {"a": 8.486, "c": 31.159}, "sites": [["Sc", "6c", 0, 0, 0.3897], ["Sb", "18h", 0.166, 0.834, 0.9348], ["Te", "3a", 0, 0, 0], ["Te", "6c", 0, 0, 0.2133], ["Te", "9e", 0.5, 0, 0], ["Te", "18h", 0.1575, 0.8425, 0.5524]], "relaxed_in": "r²SCAN+rVV10", "starting_structure": "an ordered model of a disordered alloy, made by putting other elements into a structure from the Materials Project or the Crystallography Open Database and relaxing it with the learned potential PET-OMat"}, "ground_state": {"method": "r²SCAN+rVV10", "program": "dft", "energy_above_hull_meV_per_atom": 8, "magnetic_order": "none"}, "notes_on_the_results": {"notes": ["No barrier is given for Sc by vacancies, since the search in the learned potential failed to reach the saddle of a hop that may decide the barrier, and a second search, in PET-OMat, gave no sound path either. So DFT had no sound path to calculate. The search ran in the learned potential PET-MAD, in a supercell of 80 atoms that repeats every 14.3 Å, with the crystal's lattice held. The vacancy and its saddles were then relaxed again in a cell of 320 atoms (22.2 Å), whose energies are given. The potential has no notion of charge. Energies are counted from the vacancy's lowest form. The lowest hops are one of 6.87 Å along c, with its saddle at 1.78 eV; one of 6.03 Å, at 3.26 eV. Of 3 candidate hops, 2 were followed to a saddle. As the potential relaxes them, without DFT, the hops that it followed to a saddle cross the crystal in all three directions at 3.26 eV, which is at best an upper limit. That figure doesn't count as a value. Halfway along, and roughly relaxed by the potential in the smaller cell, one hop whose saddle wasn't reached lies at 0.95 eV. The search broke down there, so that is no result. Its band had its highest image at 11.82 eV when given up, which is no result either. The search was then repeated with PET-OMat as the potential. As the potential relaxes them, without DFT, the hops that it followed to a saddle cross the crystal in all three directions at 1.65 eV, which fails a check and may be far off. That figure doesn't count as a value. Halfway along, and roughly relaxed by the potential in the smaller cell, one hop whose saddle wasn't reached lies at 0.89 eV. The search broke down there, so that is no result. Its band had its highest image at 7.29 eV when given up, which is no result either. Every barrier, place, length and energy here, but the perfect crystal's, comes from structures that the learned potential relaxed and DFT didn't. Fixed settings of the search for hops, unless a run says otherwise: BFGS relaxes the defect's forms to 0.015 eV/Å or for 150 steps, whichever comes first. Each hop is first relaxed halfway along, in up to 5 of the roomiest ways past the atoms in between. Only hops that may bear on a barrier, and a few more, get a band, by one of those ways. Another way gets one only if its middle lies below that band's top, so a lower way can be missed. A band starts with 5 to 9 images between its ends, and has springs of 1 eV/Å² and the improved tangent. FIRE moves it to 0.3 eV/Å or for 25 steps, and then, with its top image climbing and looser limits for the others, to 0.04 eV/Å or for 80 steps. A band that passes a resting place is split there. A top image that hasn't settled is then moved on its own, by BFGS. A hop is given up if its ends relax to other places, if over 0.12 eV/Å is left on its top image, or if an atom jumps over 2.2 Å between images. In a larger cell BFGS relaxes each form and saddle to 0.01 eV/Å or for 110 steps, with a saddle kept from moving along its band. Any band still running 120 minutes into the search is stopped, and so is any relaxation at 180 minutes. Within one search, any second potential only recalculates the energies, with no atom moved, and its figures aren't given here."]}, "run_times": {"this_calculation": ["The learned potential PET-MAD, relaxations and nudged elastic bands for a vacancy's hops, then single points of the smaller cell in PET-OMat (79 atoms, at least 2 paths, minima and saddles relaxed again with 319 atoms): 13 min on 16 vCPUs (AMD EPYC).", "The learned potential PET-OMat, relaxations and nudged elastic bands for a vacancy's hops, then single points of the smaller cell in PET-MAD (79 atoms, at least 2 paths, minima and saddles relaxed again with 319 atoms): 8.3 min on 16 vCPUs (AMD EPYC).", "Together these used 5.8 vCPU-hours."]}}